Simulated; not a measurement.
{"formula": "Sc6Ir5Pt", "space_group": "Cmmm", "property": "relaxed structure and formation energy", "method": {"name": "r²SCAN", "program": "our DFT code", "known_error": "On alloys and other crystals with few anions or none in our tests, it missed measured formation enthalpies by 0.05 eV per atom and volumes by 1.5% on average. Its competing phases and elements may have used any of our builds. Put on one zero, their energies agreed within 0.13 meV per atom in nine of ten, but about one magnetic run in fifty ended in another state."}, "notes": ["A learned potential took the relaxation's first steps, and DFT finished it. No distortion of lower symmetry was looked for, except any that an order of spins or orbitals brings, so the crystal may be unstable against one.", "The values with spin–orbit coupling rest on a further run, with no atom moved and the spins started along c. All the others leave it out. In our tests on six compounds, our DFT code and VASP differed by 0.01 eV per atom on average in the coupling's effect on the formation energy.", "The hull is built from a list of measured and predicted phases of these elements, in the same method. Most of those were relaxed by a learned potential and then loosely by DFT, which in a few left the potential's cell as it was.", "In our tests the cohesive energies of 22 transition metals missed by 0.4 eV per atom on average, and a compound carries its elements' errors in proportion.", "The states at the Fermi level are averaged over about 0.1 eV.", "A label such as Sc1 counts that element's sites, in the structure's order.", "The formation energy is relative to hcp Sc (ferromagnetic in r²SCAN, unlike the real metal; the moments lower that metal by about 40 meV per Sc atom), fcc Ir and fcc Pt.", "Our list of phases has no other structure of this formula, so none was compared."], "caution": "Some of these results are doubtful; see the notes after them.", "values": {"formation_energy_eV_per_atom": -1.14, "energy_above_hull_meV_per_atom": 15, "cohesive_energy_eV_per_atom": 6.6, "band_gap_eV": 0.0, "states_at_fermi_level_per_eV_per_atom": 0.35, "unenhanced_sommerfeld_coefficient_mJ_per_K2_per_mol_of_atoms": 0.82, "density_g_per_cm3": 11.77, "volume_Å3_per_atom": 16.77, "magnetic_order": "ferromagnetic", "kind_of_order_is_decided_in_this_method": false, "net_moment_μB_per_formula_unit": 0.27, "formation_energy_with_spin_orbit_eV_per_atom": -1.119, "band_gap_with_spin_orbit_eV": 0.0, "states_at_fermi_level_with_spin_orbit_per_eV_per_atom": 0.35, "dimensions_of_bonding": 3, "is_polar": false, "nearest_neighbours_Å": {"Sc–Ir": 2.78, "Sc–Pt": 2.8}, "neighbours": {"Sc1": "6 Ir (2 at 2.78, 2 at 2.79 and 2 at 2.80 Å), 2 Pt at 2.80 Å and 6 Sc (1 at 3.17, 1 at 3.22 and 4 at 3.25 Å)", "Sc2": "7 Ir (2 at 2.78, 4 at 2.79 and 1 at 2.80 Å), 1 Pt at 2.81 Å and 6 Sc at 3.18 to 3.25 Å", "Ir1": "8 Sc (4 at 2.79 and 4 at 2.80 Å), 2 Pt at 3.19 Å and 4 Ir at 3.24 Å", "Ir2": "8 Sc (4 at 2.78 and 4 at 2.79 Å) and 6 Ir (2 at 3.19, 2 at 3.24 and 2 at 3.25 Å)", "Ir3": "8 Sc (2 at 2.78, 4 at 2.79 and 2 at 2.80 Å), 4 Ir (2 at 3.19 and 2 at 3.24 Å) and 2 Pt at 3.24 Å", "Pt": "8 Sc (4 at 2.80 and 4 at 2.81 Å) and 6 Ir (2 at 3.19 and 4 at 3.24 Å)"}, "lowest_mixture_of_other_formulas": [{"formula": "ScIr", "space_group": "Pm-3m", "share_of_atoms": 0.833, "formation_energy_eV_per_atom": -1.122, "structure_is_from": "the Materials Project"}, {"formula": "ScPt", "space_group": "Cmcm", "share_of_atoms": 0.167, "formation_energy_eV_per_atom": -1.32, "structure_is_from": "OQMD"}], "energy_above_that_mixture_meV_per_atom": 15}, "structure": {"cell": {"a": 4.584, "b": 13.751, "c": 6.385}, "sites": [["Sc", "4k", 0, 0, 0.248], ["Sc", "8n", 0, 0.3323, 0.2494], ["Ir", "2b", 0.5, 0, 0], ["Ir", "4i", 0, 0.1664, 0], ["Ir", "4j", 0, 0.1667, 0.5], ["Pt", "2c", 0.5, 0, 0.5]], "relaxed_in": "r²SCAN", "before_relaxation": {"source": "a calculated one from the Alexandria database", "space_group": "Cmmm", "cell": {"a": 4.478, "b": 13.422, "c": 6.789}, "sites": [["Sc", "4k", 0, 0, 0.2455], ["Sc", "8n", 0, 0.3316, 0.2481], ["Ir", "2b", 0.5, 0, 0], ["Ir", "4i", 0, 0.1664, 0], ["Ir", "4j", 0, 0.1664, 0.5], ["Pt", "2c", 0.5, 0, 0.5]]}}, "notes_on_the_results": {"notes": ["The ScPt in the mixture lies 15 meV per atom below a measured form, which is in space group Pm-3m (COD 1523662).", "The relaxed crystal is itself among the listed phases, one from Alexandria.", "The magnetic order is undecided, since a rougher run with opposed spins, which are slight within the atomic spheres, ended near or below parallel spins and wasn't followed up. DFT often gives a metal weak moments that the real one lacks, so this one's may not be real."]}, "run_times": {"relaxation_and_ground_state": ["The learned potential PET-MAD, first guess at the structure, which DFT may not use (12 atoms): 12 s on 4 vCPUs (AMD EPYC).", "Our DFT code, r²SCAN single point, 7 runs (12 atoms): from 11 s (160 k-points, light settings) to 33 s (160 k-points, spin-polarised, light settings) on 4 vCPUs (AMD EPYC), summing to 2.8 min.", "Our DFT code, r²SCAN single point, 12 runs (spin-polarised): from 17 s (24 atoms, 80 k-points, light settings) to 37 s (24 atoms, 96 k-points, light settings) on 16 vCPUs (AMD EPYC), summing to 4.8 min.", "Our DFT code, r²SCAN relaxation, 2 runs (12 atoms, spin-polarised): 31 s (192 k-points, 8 steps) and 37 s (432 k-points, 4 steps) on 16 vCPUs (AMD EPYC).", "Our DFT code, r²SCAN single point with band energies (12 atoms, 432 k-points, bands at 214 k-points, spin-polarised): 31 s on 16 vCPUs (AMD EPYC).", "Our DFT code, r²SCAN single point with density of states, 2 runs (12 atoms, 135 k-points, 1,080-point k-mesh for the density of states, spin-polarised): 16 to 29 s each on 16 vCPUs (AMD EPYC).", "Our DFT code, r²SCAN+SOC single point with density of states (12 atoms, 135 k-points, 1,080-point k-mesh for the density of states): 95 s on 16 vCPUs (AMD EPYC).", "Together these used 2.5 vCPU-hours."]}}